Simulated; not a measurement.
{"series": "Core levels after a step on several surfaces: O₂ dissociates at its O–O bond", "what_changes": "the surface", "about": "These values are gathered from the members' own records, and the series may have further members that aren't given here. A pair of members is compared in the methods that have both. The methods disagree on it if two put it in opposite orders, each by more than any stated margin, and it's otherwise too close to tell if one is within that margin. Signs are counted likewise. A percentage is null where the mean size is within the margin. Agreement between methods doesn't show that they're right.", "quantities": [{"quantity": "O 1s binding energy from the Fermi level, in eV", "methods_and_checks": ["Plane-wave PAW DFT in VASP 6.6.1, as the difference of total energies with and without a core hole, corrected on a surface for the hole's periodic images. Each functional takes the same structure, which r²SCAN+rVV10 in our DFT code relaxed, mostly from a learned potential's proposal. Each element's binding energies are tied to one measured line, so the functionals' agreement on their size shows little, and it's their changes between members that test them. The runs have a frozen core, and on our test molecules r²SCAN's 2p shifts of Al, Si, P and S were on average 6 to 7% larger than all-electron PySCF's, by up to 0.6 eV, and some metals' were off by as large a share or more. A small shift whose initial- and final-state parts nearly cancel can be off by a larger one. A member with unlike atoms of an element gives the sort that its note names. Unless the quantity names an element, that atom can be of another element from one member to the next, as the one that binds comes first. Outside metals each face has its own zero, its vacuum level, so a change of binding energy between faces includes that of their potentials, and spectra wouldn't show it as it stands. Members can differ in their site and coverage, and their own records have the known errors."], "members": [{"member": "bare Al(111)", "note": "1s of O, bonded to 3 Al of the surface; its sort is unchecked against measurements", "r²SCAN": 530.99, "RPBE": 530.91, "PBEsol": 531.12}, {"member": "bare Co(0001)", "note": "1s of O, bonded to 3 Co of the surface", "r²SCAN": 529.09, "RPBE": 529.38, "PBEsol": 529.63}, {"member": "bare Cu(111)", "note": "1s of O, bonded to 3 Cu of the surface", "r²SCAN": 528.99, "RPBE": 529.12, "PBEsol": 529.33}, {"member": "bare Ir(111)", "note": "1s of O, bonded to 3 Ir of the surface", "r²SCAN": 530.08, "RPBE": 530.24, "PBEsol": 530.45}, {"member": "bare Rh(111)", "note": "1s of O, bonded to 3 Rh of the surface", "r²SCAN": 529.77, "RPBE": 529.92, "PBEsol": 530.15}], "agreement": {"margin": 0.1, "all methods": {"on_each_member's_sign": {"agree": 5, "disagree": 0}, "on_each_pair's_order": {"agree": 9, "disagree": 0, "too_close_to_tell": 1}}, "RPBE against r²SCAN": {"on_each_member's_sign": {"agree": 5, "disagree": 0}, "on_each_pair's_order": {"agree": 9, "disagree": 0, "too_close_to_tell": 1}, "mean_difference": 0.13, "mean_absolute_difference_as_percent_of_the_mean_size": 0.0, "mean_absolute_difference_in_changes_between_members_as_percent_of_their_mean_size": 15.4}, "PBEsol against r²SCAN": {"on_each_member's_sign": {"agree": 5, "disagree": 0}, "on_each_pair's_order": {"agree": 9, "disagree": 0, "too_close_to_tell": 1}, "mean_difference": 0.352, "mean_absolute_difference_as_percent_of_the_mean_size": 0.1, "mean_absolute_difference_in_changes_between_members_as_percent_of_their_mean_size": 17.2}}}, {"quantity": "shift from the substrate's own line, of a surface atom that the species has changed, in eV", "methods_and_checks": ["Plane-wave PAW DFT in VASP 6.6.1, as the difference of total energies with and without a core hole, corrected on a surface for the hole's periodic images. Each functional takes the same structure, which r²SCAN+rVV10 in our DFT code relaxed, mostly from a learned potential's proposal. Each element's binding energies are tied to one measured line, so the functionals' agreement on their size shows little, and it's their changes between members that test them. The runs have a frozen core, and on our test molecules r²SCAN's 2p shifts of Al, Si, P and S were on average 6 to 7% larger than all-electron PySCF's, by up to 0.6 eV, and some metals' were off by as large a share or more. A small shift whose initial- and final-state parts nearly cancel can be off by a larger one. A member with unlike atoms of an element gives the sort that its note names. Unless the quantity names an element, that atom can be of another element from one member to the next, as the one that binds comes first. Outside metals each face has its own zero, its vacuum level, so a change of binding energy between faces includes that of their potentials, and spectra wouldn't show it as it stands. Members can differ in their site and coverage, and their own records have the known errors."], "members": [{"member": "bare Al(111)", "note": "2p3/2 of surface Al bonded to 9 Al, and to 2 O of the species; its sort is unchecked against measurements", "r²SCAN": 0.94, "RPBE": 0.92, "PBEsol": 0.89}, {"member": "bare Co(0001)", "note": "2p3/2 of surface Co bonded to 9 Co, and to O of the species; its own record has a doubt", "r²SCAN": 0.06, "RPBE": 0.04, "PBEsol": 0.03}, {"member": "bare Cu(111)", "note": "2p3/2 of surface Cu bonded to 6 Cu, and to 2 O of the species", "r²SCAN": -0.64, "RPBE": -0.61, "PBEsol": -0.6}, {"member": "bare Ir(111)", "note": "4f7/2 of surface Ir bonded to 9 Ir, and to O of the species", "r²SCAN": -0.26, "RPBE": -0.25, "PBEsol": -0.24}, {"member": "bare Rh(111)", "note": "3d5/2 of surface Rh bonded to 9 Rh, and to O of the species", "r²SCAN": -0.06, "RPBE": -0.09, "PBEsol": -0.09}], "agreement": {"margin": 0.1, "all methods": {"on_each_member's_sign": {"agree": 3, "disagree": 0, "too_close_to_tell": 2}, "on_each_pair's_order": {"agree": 10, "disagree": 0}}, "RPBE against r²SCAN": {"on_each_member's_sign": {"agree": 3, "disagree": 0, "too_close_to_tell": 2}, "on_each_pair's_order": {"agree": 10, "disagree": 0}, "mean_difference": -0.006, "mean_absolute_difference_as_percent_of_the_mean_size": 5.6, "mean_absolute_difference_in_changes_between_members_as_percent_of_their_mean_size": 4.3}, "PBEsol against r²SCAN": {"on_each_member's_sign": {"agree": 3, "disagree": 0, "too_close_to_tell": 2}, "on_each_pair's_order": {"agree": 10, "disagree": 0}, "mean_difference": -0.01, "mean_absolute_difference_as_percent_of_the_mean_size": 8.7, "mean_absolute_difference_in_changes_between_members_as_percent_of_their_mean_size": 6.6}}}]}